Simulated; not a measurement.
{"formula": "GaSb", "space_group": "F-43m", "property": "the formation energy and the cohesive energy", "method": {"name": "the RPA on formation and cohesion, starting from the crystal as relaxed in r²SCAN+rVV10", "program": "VASP 6.6.1", "as_run": ["VASP calculated the energy by the RPA, with exact exchange, on r²SCAN's orbitals, for the structure that r²SCAN+rVV10 relaxed, and moved no atom."], "by_quantity": ["formation energy, cohesive energy: RPA"], "in_general": "Exact exchange plus correlation in the random-phase approximation (RPA), on r²SCAN's orbitals, for the relaxed crystal, its elements and most free atoms, without vibrations. It takes metals and magnets. In our tests it missed 41 measured formation enthalpies by 0.05 eV per atom on average, and r²SCAN by 0.07. Twelve light insulators' cohesive energies were 0.1 to 0.4 eV per atom below the measurements in Goldzak et al. (2022). VASP gives the exchange and correlation energies. In a second check, our DFT code repeats them for the crystal and most elements, but no free atom. Our own scripts combine and extrapolate runs with several cutoffs, k-meshes, boxes and frozen cores.", "caveats": ["The error is judged from the changes with the k-mesh and from tests against a second program. The cohesive energy's error also has an allowance for the free atoms, which is largest, and partly a guess, for an open d shell. Both errors leave out the RPA's own error.", "The RPA's orbitals, r²SCAN's and not PBEsol's, were chosen here partly because they matched measured energies and volumes slightly better, in tests that may have included this crystal."]}, "notes": ["VASP calculated the energy by the RPA, with exact exchange, on r²SCAN's orbitals, for the structure that r²SCAN+rVV10 relaxed, and moved no atom.", "The error is judged from the changes with the k-mesh and from tests against a second program. The cohesive energy's error also has an allowance for the free atoms, which is largest, and partly a guess, for an open d shell. Both errors leave out the RPA's own error. Between two forms of one formula the elements cancel, which usually leaves an error of 0.01 to 0.025 eV per atom. The calculations went as far as 216 k-points for GaSb."], "values": {"formation_energy_by_the_RPA_in_eV_per_atom": -0.24, "cohesive_energy_by_the_RPA_in_eV_per_atom": 2.96}, "structure": {"cell": {"a": 6.104}, "sites": [["Ga", "4a", 0, 0, 0], ["Sb", "4c", 0.25, 0.25, 0.25]], "relaxed_in": "r²SCAN+rVV10", "starting_structure": "a calculated one from the Materials Project"}, "notes_on_the_results": {"notes": ["Formation energy by the RPA: −0.24 ± 0.03 eV per atom, from α-Ga (space group Cmce) and rhombohedral Sb (space group R-3m), whose energies were found beforehand. Solid Ga and Sb are as r²SCAN+rVV10 relaxed them.", "r²SCAN+rVV10 itself gives a formation energy of −0.206 eV per atom.", "Cohesive energy by the RPA: 2.96 ± 0.07 eV per atom, from free atoms, without zero-point motion. For comparison, it gives 2.72 for α-Ga and 2.73 for rhombohedral Sb, in eV per atom.", "r²SCAN+rVV10 itself gives a cohesive energy of 3.12 eV per atom. On the same structure as the RPA, exact exchange alone gives 1.3 eV per atom."], "on_the_method": {"uncertainty_of_the_calculation": {"formation energy": "0.03 eV per atom", "cohesive energy": "0.07 eV per atom"}}}, "run_times": {"this_calculation": ["Choice of k-meshes: 1 s on 4 vCPUs (Intel Xeon).", "VASP, r²SCAN ground state (2 atoms, 18×18×18 k-mesh): 80 s on 16 vCPUs (AMD EPYC).", "VASP, RPA@r²SCAN total energy with its ground state (2 atoms, 32 k-points, 540 eV cutoff, all bands, 360 eV response cutoff): 4.9 min on 32 vCPUs (AMD EPYC).", "VASP, EXX@r²SCAN energy with its ground state, 2 runs (2 atoms, 32 k-points): 24 to 25 s each on 16 vCPUs (AMD EPYC).", "VASP, RPA@r²SCAN total energy at reduced cutoffs with its ground state, 3 runs (2 atoms, 400 eV cutoff, bands to 150 eV, 102 eV response cutoff): from 38 s (32 k-points) to 3.0 min (6×6×6 k-mesh) on 16 vCPUs (AMD EPYC), summing to 5.0 min.", "Together these used 4.5 vCPU-hours."]}}